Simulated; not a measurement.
{"formula": "Cs3MnO3", "space_group": "P-1", "property": "lattice thermal conductivity", "of": {"temperature_K": 300}, "method": {"name": "the phonons' Boltzmann equation with three-phonon, four-phonon and isotope scattering but none by spins, and wave-like tunnelling between branches, on forces from r²SCAN+U", "program": "The DFT code, phono3py 4.13 and FourPhonon 1.3, with our own scripts for the force constants", "known_error": "In our test of r²SCAN near 300 K on 7 crystals with such strongly damped phonons, it was typically a factor of 1.4 from the measured value, and mostly too low. None of those was a metal or a magnet, or held hydrogen."}, "notes": ["The crystal is taken as perfectly ordered, and any mixing of its elements on one kind of site, as in a solid solution, would usually lower the conductivity, and greatly if their masses differ widely.", "The conductivity is a mean over directions, for the perfect lattice as it is at 0 K, whether or not that survives to this temperature.", "The force constants were fitted to the forces in 142 randomly displaced supercells, with Born charges found by perturbation theory with PBEsol+U, on the crystal as relaxed in that, with a U of 3.9 eV on Mn.", "The forces are those of the antiferromagnetic state that was calculated, at 0 K. Heat that the spins carry is left out, and so is their scattering of phonons. That scattering would lower the lattice's part, above all where the spins are disordered. In our test at 300 K, MnF₂, MnO and MnTe, and NiO and Fe₂O₃ with a U, came out at 0.7 to 1.4 times their measured conductivities, but Cr₂O₃ at 3.4 times.", "The strongest bonds set the cubic forces' share, which says little of a loosely held atom.", "The carriers' medians are weighted by the heat that each mode carries, and that of the free path needn't be the product of the other two. These medians follow whichever modes still carry the heat, so more scattering can raise them.", "Branches are counted from the lowest at each wavevector.", "The phonons' mesh has 567 wavevectors, and a listed mode's share of the heat is that of all its equivalent wavevectors together. The modes nearest Γ also stand for the longer waves that the mesh misses, so their shares, and those of the lowest frequencies, depend on the mesh.", "Tunnelling between branches is in the conductivity, and is left out of the shares of the heat and of the medians.", "An element's sites are numbered in the order in which the structure lists them.", "The heat capacity and the diffusivity too are the vibrations' alone.", "Wavevectors q are in the reciprocal axes of the conventional cell.", "The remaining notes are on the crystal's structure and ground state.", "In our tests on oxides, the gap in r²SCAN with a U missed measured ones by 0.5 eV on average, and was about as often too wide as too narrow.", "r²SCAN+U can choose the wrong magnetic order, or give one to a crystal that really has none."], "caution": "Some of these results are doubtful; see the notes after them.", "values": {"conductivity_W_per_m_K": 0.84, "conductivity_by_axis_W_per_m_K": {"a": 0.9, "b": 0.77, "c": 0.81}, "principal_conductivities_W_per_m_K": [0.59, 0.89, 1.0], "isotopically_pure_conductivity_W_per_m_K": 0.84, "conductivity_in_100_nm_grains_W_per_m_K": 0.74, "conductivity_by_axis_within_one_100_nm_grain_W_per_m_K": {"a": 0.78, "b": 0.7, "c": 0.72}, "frequency_below_which_heat_is_carried_in_100_nm_grains_cm-1": {"50%": 39, "90%": 462}, "percent_of_heat_by_the_lowest_three_branches_in_100_nm_grains": 51, "lattice_thermal_diffusivity_mm2_per_s": 0.54, "isochoric_heat_capacity_MJ_per_m3_K": 1.56, "heat_carriers": {"median_free_path_nm": 5.5, "median_speed_km_per_s": 1.5, "median_lifetime_ps": 4.0, "percent_of_heat_capacity_that_carries_half_the_heat": 1.9}, "frequency_below_which_heat_is_carried_cm-1": {"50%": 33, "90%": 317}, "percent_of_heat_by_frequency_cm-1": {"0 to 100": 81, "100 to 200": 5, "200 to 300": 3, "300 to 400": 2, "400 to 500": 2, "500 to 600": 7}, "percent_of_heat_by_branch": {"1": 18, "2": 22, "3": 18, "4": 4, "5": 2, "6": 2, "7 to 42": 34}, "modes_that_carry_the_most_heat": [{"branch": 3, "at": "q = (1/9, 0, 0)", "equivalent_wavevectors": 2, "frequency_cm-1": 20, "speed_km_per_s": 3.4, "lifetime_ps": 23, "percent_of_heat": 2.9}, {"branch": 2, "at": "q = (1/9, 0, 1/9)", "equivalent_wavevectors": 2, "frequency_cm-1": 12, "speed_km_per_s": 2.1, "lifetime_ps": 47, "percent_of_heat": 2.3}, {"branch": 3, "at": "q = (0, 0, 1/9)", "equivalent_wavevectors": 2, "frequency_cm-1": 18, "speed_km_per_s": 3.3, "lifetime_ps": 19, "percent_of_heat": 2.2}, {"branch": 3, "at": "q = (0, 1/7, 0)", "equivalent_wavevectors": 2, "frequency_cm-1": 22, "speed_km_per_s": 3.2, "lifetime_ps": 14, "percent_of_heat": 2.1}, {"branch": 3, "at": "q = (1/9, 0, 1/9)", "equivalent_wavevectors": 2, "frequency_cm-1": 20, "speed_km_per_s": 3.2, "lifetime_ps": 15, "percent_of_heat": 1.8}, {"branch": 2, "at": "q = (0, 0, 1/9)", "equivalent_wavevectors": 2, "frequency_cm-1": 11, "speed_km_per_s": 2.1, "lifetime_ps": 34, "percent_of_heat": 1.6}, {"branch": 2, "at": "q = (0, 1/7, 0)", "equivalent_wavevectors": 2, "frequency_cm-1": 12, "speed_km_per_s": 1.8, "lifetime_ps": 29, "percent_of_heat": 1.4}, {"branch": 3, "at": "q = (1/9, 1/7, 1/9)", "equivalent_wavevectors": 2, "frequency_cm-1": 25, "speed_km_per_s": 3.0, "lifetime_ps": 12, "percent_of_heat": 1.2}], "heat_capacity_weighted_anharmonic_linewidth_percent_of_frequency": 5.0, "cubic_forces_at_classical_thermal_displacements_percent_of_harmonic": 23, "four_phonon_percent_of_heat_carrying_phonons_scattering": 14, "tunnelling_percent_of_conductivity": 22}, "structure": {"cell": {"a": 6.985, "b": 7.404, "c": 7.367, "alpha": 78.3, "beta": 63.3, "gamma": 89.5}, "sites": [["Cs", "2i", 0.0098, 0.1581, 0.1455], ["Cs", "2i", 0.432, 0.9542, 0.2912], ["Cs", "2i", 0.4607, 0.5345, 0.7484], ["Mn", "2i", 0.006, 0.6476, 0.3392], ["O", "2i", 0.141, 0.5998, 0.5243], ["O", "2i", 0.2219, 0.2292, 0.6764], ["O", "2i", 0.2382, 0.7759, 0.0948]], "relaxed_in": "r²SCAN+U (U = 1.7 eV on Mn)", "starting_structure": "a calculated one from the Open Quantum Materials Database"}, "ground_state": {"method": "r²SCAN+U", "program": "dft", "energy_above_hull_meV_per_atom": 0, "magnetic_order": "antiferromagnetic"}, "notes_on_the_results": {"notes": ["The direction of the lowest principal value lies 41° from b.", "The conductivity would be 14% higher without four-phonon scattering, and unchanged in the relaxation-time approximation.", "Our own correction for the longest sound waves, which phono3py's mesh samples poorly, gives 9% of the conductivity.", "The grains' walls are taken to scatter every phonon. The conductivity in grains includes 0.19 W/(m K) of tunnelling, which was calculated again with the walls' scattering added to the modes' widths. The values by axis within one grain include tunnelling.", "Tunnelling isn't calculated again for the mean values without four-phonon scattering and with one isotope of each element, but is held at 0.19 W/(m K).", "By the fitted force constants, the lowest optical mode at Γ is 33 cm⁻¹, moving the atoms mostly along c, with 97% of its kinetic energy on Cs (70% on Cs3 and 15% on Cs2); and the lowest mode of the waves that double the cell, at q = (0, 1/2, 0), is 25 cm⁻¹, moving the atoms mostly along c, with 92% of its kinetic energy on Cs (86% on Cs3). Under 40 cm⁻¹ the fit can be off by tens of cm⁻¹, and can hide a weak instability. A mode can be low because its atoms are heavy, so these shares needn't show which atom is held most loosely.", "At 300 K its phonons are strongly damped. Heat then also shifts their frequencies, which is left out, and can change the value by a third or more.", "A separate calculation of its harmonic spectrum, by frozen waves, found no imaginary mode at its own wavevectors."]}, "run_times": {"this_property": ["Drawing of randomly displaced supercells: 3 s on 4 vCPUs (AMD EPYC).", "r²SCAN+U single point, 144 runs (spin-polarised): from 13 s (42 atoms, 4 k-points) to 59 s (70 atoms, 2×2×2 k-mesh) on 16 vCPUs, summing to 60 min.", "r²SCAN+U single point, 2 runs (42 atoms, 2 k-points, spin-polarised): 27 to 29 s each on 4 vCPUs (AMD EPYC).", "PBEsol+U single point, 4 runs (14 atoms, spin-polarised): from 19 s (3×3×3 k-mesh, light settings) to 31 s (36 k-points) on 4 vCPUs (AMD EPYC), summing to 96 s.", "PBEsol+U single point (14 atoms, 150 k-points, spin-polarised): 29 s on 16 vCPUs (AMD EPYC).", "PBEsol+U search for the lowest filling of the orbitals, 2 runs (14 atoms, 8 k-points, spin-polarised, light settings): 10 to 11 s each on 4 vCPUs (AMD EPYC).", "PBEsol+U relaxation (14 atoms, 36 k-points, spin-polarised, 5 steps): 23 s on 16 vCPUs (AMD EPYC).", "PBEsol+U single point with band energies, 2 runs (14 atoms, 150 k-points, spin-polarised): 34 s (bands at 38 k-points) and 54 s (bands at 125 k-points) on 16 vCPUs (AMD EPYC).", "PBEsol+U DFPT permittivity and Born charges with their ground state (14 atoms, 48 k-points, further k-points of its own for the field's response, spin-polarised): 63 s on 16 vCPUs (AMD EPYC).", "phono3py and FourPhonon, phonon Boltzmann transport with three-phonon scattering and randomly sampled four-phonon processes, after a fit of force constants to given forces (14 atoms, 567 three-phonon q-points): 9.5 min on 16 vCPUs (AMD EPYC).", "Together these used 20 vCPU-hours."]}}